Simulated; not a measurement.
{"formula": "MnRuSi", "space_group": "Pnma", "property": "Bader charges", "method": {"name": "r²SCAN, with Bader's analysis of the density", "program": "our DFT code", "known_error": "In our tests on over 100 crystals, our DFT code's and VASP's mean charges of an element differed by 0.01 e in the median, and by about 0.3 e at most, in perchlorates, where our DFT code's match a calculation with all the electrons."}, "notes": ["A Bader charge is not an oxidation state: in a salt it's usually smaller, and in an alloy it also counts how the atoms share the space.", "Our own script averages the atoms' charges, and gives any maximum of the density on a bond between two like atoms of a non-metal or metalloid to those atoms.", "Electrons between the atoms, as in an electride, count as an atom's unless the density has a maximum there.", "The remaining notes are on the crystal's structure and ground state.", "r²SCAN can give a metal moments that are too large, or that the real one lacks, and can choose the wrong order.", "r²SCAN's large moments on Mn made several metals' volumes over 5% too large in our tests."], "caution": "The crystal's structure or ground state is in some doubt; see the notes after the results.", "structure": {"cell": {"a": 6.189, "b": 3.89, "c": 6.983}, "sites": [["Mn", "4c", 0.0217, 0.25, 0.1822], ["Ru", "4c", 0.1619, 0.25, 0.562], ["Si", "4c", 0.2813, 0.25, 0.8816]], "relaxed_in": "r²SCAN", "starting_structure": "a calculated one from the Alexandria database"}, "values": {"mean_charges_e": {"Mn": 0.84, "Ru": -1.3, "Si": 0.46}, "mean_basin_volumes_Å3": {"Mn": 11.4, "Ru": 18.7, "Si": 12.0}}, "ground_state": {"method": "r²SCAN", "program": "our DFT code", "energy_above_hull_meV_per_atom": 0, "magnetic_order": "antiferromagnetic"}, "notes_on_the_results": {"notes": ["The remaining notes are on the crystal's structure and ground state.", "The crystal's relaxation moved far from the starting structure."]}, "run_times": {"this_property": ["Our DFT code, r²SCAN single point with Bader charges (12 atoms, 540 k-points, spin-polarised): 59 s on 16 vCPUs (AMD EPYC)."]}}